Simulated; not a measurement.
{"formula": "Nb2Co2Ir", "space_group": "P4/mbm", "property": "optical response and colour of a metal", "method": {"name": "r²SCAN", "program": "dft", "known_error": "In our tests on 21 metals, its reflectance near 633 nm missed the measured one by 4 percentage points in the median, but by 19 to 28 in copper, TiN and AuAl₂, and in an earlier test by 38 in VN."}, "notes": ["The spectrum is that of independent particles, without local fields or spin–orbit coupling. The free electrons' damping isn't calculated, but taken as 0.1 eV. The transitions between bands are smeared by 0.1 eV, and their lifetimes, which would smooth peaks and dips, are left out.", "A reflectance is a flat surface's at normal incidence, and the colour is that of its mirror reflection in daylight. They and ε are means over polarisations. The film is free-standing and has that mean ε, and the sunlight is AM1.5G. The sphere is far smaller than the wavelength, and a value for a range is a mean over photon energy. The dip is the lowest clear local minimum from 390 to 750 nm, and its place is only rough.", "These are the figures of the magnetic order that is given, and can change much with that order. The plasma energy and colour can be far off if the moments are false.", "The lowest plasmon is taken as the first energy at which ε₁ rises through zero with an ε₂ under 2, or under 5 if that zero is sharp. The strongest peak of energy loss can lie far higher. Over 8 eV ε₁ often grazes zero, so the plasmon can be many eV wide, and another zero could have counted. Its energy hasn't been tested against measurement.", "The remaining notes are on the crystal's structure and ground state.", "r²SCAN puts the magnetic metals Cr, Fe and Co too low in energy beside many of their compounds, so one that has been made can seem unstable, most of all where that element is among its competing phases.", "r²SCAN can give a metal moments that are too large, or that the real one lacks, and can choose the wrong order."], "values": {"unscreened_plasma_energy_of_free_electrons_eV": 2.9, "least_unscreened_plasma_energy_over_polarisations_eV": 2.51, "polarisation_of_plasmon_and_onset": "along c", "lowest_plasmon_eV": 14.29, "interband_onset_eV": null, "reflectance_percent": {"450 nm": 57, "550 nm": 55, "633 nm": 56, "650 nm": 57}, "permittivity_at_633_nm": {"ε1": 9.2, "ε2": 28}, "dip_in_reflectance": {"wavelength_nm": 520, "reflectance_percent": 54}, "interband_ε2": {"0.5 eV": 39, "0.75 eV": 39, "1 eV": 37, "1.25 eV": 40, "1.5 eV": 41, "2 eV": 28, "3 eV": 30, "5 eV": 12}, "colour_CIELAB": {"L*": 79, "a*": 1, "b*": -1, "C*": 2}, "sunlight_absorbed_by_an_opaque_piece_percent": 42, "daylight_through_a_10_nm_film_percent": 15, "width_of_hyperbolic_range_eV": 0.0, "absorption_of_a_small_sphere_in_water_um2_per_um3": {"400 to 700 nm": 7.5, "700 to 1350 nm": 2.8}, "mean_interband_ε2_from_800_to_2500_nm": 39}, "structure": {"cell": {"a": 6.762, "c": 3.086}, "sites": [["Nb", "4g", 0.1823, 0.6823, 0], ["Co", "4h", 0.3805, 0.8805, 0.5], ["Ir", "2b", 0, 0, 0.5]], "relaxed_in": "r²SCAN", "starting_structure": "a calculated one from the Alexandria database"}, "ground_state": {"method": "r²SCAN", "program": "dft", "energy_above_hull_meV_per_atom": 54, "magnetic_order": "antiferromagnetic"}, "notes_on_the_results": {"notes": ["The free electrons' plasma energy is 2.90 eV (2.5 across c and 3.5 along c). The plasmon is given for light polarised along c, where the crystal conducts best. That polarisation's ε₁ first rises through zero at 0.43 eV, but with an ε₂ of 52 that is too damped to count as a plasmon. The lowest zero that is sharp, or has little loss, is the plasmon at 14.29 eV.", "Up to 8 eV, the mean ε₂ of the transitions between bands has a local peak of 42 at 1.4 eV. For light polarised along c, the ε₂ of the transitions between bands is already over 1 at 0.3 eV, the lowest energy that is looked at, so no onset is given. A clear window, in which it stays under 1 just above the plasmon, is looked for only where the plasmon lies under 5 eV.", "At 633 nm, depending on the polarisation, it reflects 54% across c and 60% along c, a contrast of 6 points.", "The absorption of a small sphere of it in water has no strong, clear peak between 0.5 and 5 eV, but rises to 41 μm² per μm³ by 5 eV. The sphere's plasmon needs ε₁ near −3.5 and a small ε₂.", "From 3.31 eV to 3.41 eV, ε₁ is negative for one polarisation and positive for another, and that is the widest of several such stretches. But to count as hyperbolic it has to be larger in size than ε₂ in both, and no such range is 0.05 eV wide. Within that stretch it comes nearest at 3.36 eV, where ε is 1.2 + 28i across c and −1.4 + 36i along c."]}, "run_times": {"this_property": ["r²SCAN single point with independent-particle optics (10 atoms, 648 k-points, 324-point k-mesh for the optics, 172 bands, k·p interpolation between the k-points, spin-polarised): 1.7 min on 16 vCPUs (AMD EPYC)."]}}